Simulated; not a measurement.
{"formula": "Ca2RhCuSn4", "space_group": "Amm2", "property": "electric field gradients and quadrupole couplings", "method": {"name": "r²SCAN", "program": "dft", "known_error": "In our tests on 74 crystals, 83 quadrupole couplings of various elements lay typically 10% from the measured ones, and within 25% four times in five, though small ones can be far off."}, "notes": ["The gradients are for atoms at rest. Vzz is the tensor's principal value of largest size. A coupling is the size of eQVzz/h, for the isotope's tabulated quadrupole moment Q (Stone, IAEA, INDC(NDS)-0833, 2021). A site's number counts its element's sites in the structure's order.", "Spin–orbit coupling is left out, which can move the gradients at and beside Sn. In our tests it moved some heavy elements' by next to nothing, and Bi's in Bi₂Se₃ by over half."], "caution": "Some of these results are doubtful; see the notes after them.", "values": {"sites": {"Ca1": {"Vzz_1e21_V_per_m2": -2.34, "asymmetry": 0.58, "isotope": "43Ca", "quadrupole_coupling_size_MHz": 2.31, "highest_NQR_line_MHz": 0.477}, "Ca2": {"Vzz_1e21_V_per_m2": 0.62, "asymmetry": 0.03, "isotope": "43Ca", "quadrupole_coupling_size_MHz": 0.611, "highest_NQR_line_MHz": 0.131}, "Rh": {"Vzz_1e21_V_per_m2": -3.82, "asymmetry": 0.82}, "Cu": {"Vzz_1e21_V_per_m2": -0.51, "asymmetry": 0.0, "Vzz_axis": "along c", "isotope": "63Cu", "quadrupole_coupling_size_MHz": 2.69, "highest_NQR_line_MHz": 1.34}, "Sn1": {"Vzz_1e21_V_per_m2": 18.9, "asymmetry": 0.36}, "Sn2": {"Vzz_1e21_V_per_m2": 8.72, "asymmetry": 0.46}}}, "structure": {"cell": {"a": 7.413, "b": 4.339, "c": 11.238}, "sites": [["Ca", "2a", 0, 0, 0], ["Ca", "2b", 0.5, 0, 0.1318], ["Rh", "2a", 0, 0, 0.2726], ["Cu", "2b", 0.5, 0, 0.8568], ["Sn", "4c", 0.2029, 0, 0.7102], ["Sn", "4c", 0.2952, 0, 0.4198]], "relaxed_in": "r²SCAN", "starting_structure": "a calculated one from the Open Quantum Materials Database"}, "ground_state": {"method": "r²SCAN", "program": "dft", "energy_above_hull_meV_per_atom": 27, "magnetic_order": "none"}, "notes_on_the_results": {"notes": ["At Cu, a coarser mesh of k-points changes the gradient by 19%.", "By Löwdin's projections, Cu's d orbitals hold 9.73 electrons, and dxy + dx²−y² − (dxz + dyz)/2 − dz² is −0.04, with z along the axis of Vzz. These counts move charge from anions to cations, so they compare only between sites with like neighbours, and to about 0.03 electron. A positive imbalance makes Vzz more positive, but uneven p orbitals, which aren't counted, often outweigh it.", "At Ca1, Ca2, Rh, Sn1 and Sn2, a coarser mesh of k-points may change the gradient by up to a quarter, or by 0.04 × 10²¹ V/m² where it is small.", "Where the asymmetry is near 1, Vzz's sign and axis say little."]}, "run_times": {"this_property": ["r²SCAN single point with electric field gradients, 2 runs (8 atoms): 22 s (960 k-points) and 34 s (2,240 k-points) on 16 vCPUs (AMD EPYC).", "r²SCAN single point (8 atoms, 540 k-points): 61 s on 4 vCPUs (AMD EPYC).", "Together these used 19 vCPU-minutes."]}}